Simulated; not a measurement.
{"formula": "Y3ScO6", "space_group": "Ia-3", "property": "point defect", "of": {"defect": "interstitial Sc"}, "method": {"name": "r²SCAN supercell at one k-point, searched from several starting structures in PBEsol, corrected for its size, and set against HSE06's band edges", "program": "VASP 6.6.1, with our DFT code for the band edges and the permittivity, and pydefect 0.10.1 for the correction", "known_error": "This sort of defect wasn't checked systematically, but donors' levels deeper than 0.1 eV were 0.4 eV from measured ones on average, and anion vacancies' 0.6 eV; formation energies were 0.5 eV off for Schottky and Frenkel pairs, nearly all in halides, and a like calculation of neutral oxygen vacancies was 0.8 eV off."}, "notes": ["The remaining notes are on the crystal's structure and ground state.", "The gap in r²SCAN is typically 20 to 30% too narrow, by our tests."], "caution": "The crystal's structure or ground state is in some doubt; see the notes after the results.", "values": {"host_band_gap_eV": 5.37, "stable_charges": [3, 2, 1, 0, -1, -2, -3], "transition_levels": [{"charges": "+3/+2", "above_valence_band_eV": 3.72, "below_conduction_band_eV": 1.65}, {"charges": "+2/+1", "above_valence_band_eV": 4.44, "below_conduction_band_eV": 0.92}, {"charges": "+1/0", "above_valence_band_eV": 4.61, "below_conduction_band_eV": 0.76}, {"charges": "0/-1", "above_valence_band_eV": 4.83, "below_conduction_band_eV": 0.54}, {"charges": "-1/-2", "above_valence_band_eV": 5.12, "below_conduction_band_eV": 0.25}, {"charges": "-2/-3", "above_valence_band_eV": 5.32, "below_conduction_band_eV": 0.04}], "formation_energy_with_fermi_level_at_valence_band_top_eV": {"+3": -9.43, "+2": -5.71, "+1": -1.27, "0": 3.34, "-1": 8.16, "-2": 13.28, "-3": 18.6}, "formation_energy_with_fermi_level_in_mid_gap_eV": -1.38, "growth_for_these_energies": {"favours_the_defect": "most", "chemical_potentials_from_elements_at_0_K_eV": {"Sc": 0.0}, "in_equilibrium_with": ["the phases into which the crystal would decompose, in its place", "elemental Sc"]}, "opposite_growth": {"chemical_potentials_from_elements_at_0_K_eV": {"Sc": -7.99}, "in_equilibrium_with": ["the phases into which the crystal would decompose, in its place", "O₂ gas at 1000 K and 1 bar", "solid Sc₂O₃ from the Materials Project"], "adds_to_formation_energy_eV": 7.99}, "unpaired_electrons": {"+3": 0, "+2": 1, "+1": 0, "0": null, "-1": 4, "-2": 3, "-3": 2}, "capture_of_a_carrier": {"charge_before": 2, "captures": "hole", "zero_phonon_line_eV": 3.72, "relaxation_energy_eV": 0.89, "mean_phonon_energy_meV": 59, "huang_rhys_factor": 15.1, "classical_barrier_to_nonradiative_capture_eV": 2.23, "emission_peak_if_radiative_eV": 2.82, "emission_width_at_300_K_eV": 0.6}}, "structure": {"cell": {"a": 10.421}, "sites": [["Y", "24d", 0.2856, 0, 0.25], ["Sc", "8a", 0, 0, 0], ["O", "48e", 0.0921, 0.1357, 0.6277]], "relaxed_in": "r²SCAN", "starting_structure": "an ordered model of a disordered alloy, made by putting other elements into a structure from the Materials Project or the Crystallography Open Database and relaxing it with the learned potential PET-OMat"}, "ground_state": {"method": "r²SCAN", "program": "our DFT code", "energy_above_hull_meV_per_atom": 29, "magnetic_order": "none"}, "notes_on_the_results": {"notes": ["Charges from +3 to −3 were calculated, in a supercell of 80 atoms whose images lie 10.4 Å apart. There, at one mean-value k-point, away from Γ, VASP relaxed 20 defect structures with PBEsol, and then, with r²SCAN, the best at each charge that the defect held. A relaxation stops, often at its first step in the second functional, once it is predicted to gain under 4 meV more in the first or 8 meV in the second, and that gain is counted. One that runs out of steps may have up to 50 meV left. The size correction (after Kumagai and Oba) uses a static permittivity of 14.5.", "Aligned by the mean electrostatic potential, HSE06's valence-band top lies 0.73 eV below r²SCAN's, and its conduction-band bottom 0.30 eV above r²SCAN's, whose gap is 4.34 eV with the supercell's settings. Unless it is said below, a deep level stays put while those edges move, so its depth changes by that edge's shift.", "At a charge of +3, it has 6 O at 2.09 to 2.20 Å. At a charge of +2, with one unpaired electron and 84% of the atoms' spin on two Sc, it has 6 O at 2.10 to 2.30 Å. At a charge of +1, it has 6 O at 2.09 to 2.41 Å, and one Sc atom has moved 0.7 Å away from it. At a charge of 0, with one unpaired electron and 41% of the atoms' spin on one Sc and two Y, it has 6 O at 2.03 to 2.34 Å. At a charge of −1, with four unpaired electrons and 38% of the atoms' spin on two Sc and three Y, it has 6 O at 2.06 to 2.24 Å.", "These energies put the crystal 24 meV per atom above its competing phases of other formulas, which is within the functional's error, so it is taken as level with them, which narrows the chemical potentials' range or fixes them.", "At a charge of +2 the defect can capture a hole from the valence-band top, which frees 3.72 eV. The atoms then move, by 1.9 amu^½ Å in mass-weighted distance, and give 0.89 eV to phonons, so the emission peaks at 2.82 eV. Of that relaxation, 0.28 eV is the correction for the cell's size, mostly for the ions' polarisation beyond it. The motion and its forces are only those within the cell. By the forces that set off that motion, the phonons' mean energy is 59 meV, and so the Huang–Rhys factor is 15. That makes the band 0.54 eV wide at half its height in the cold, and 0.60 eV at 300 K. The two states' parabolas cross 2.2 eV up, which is the classical barrier to capture without light. Any error in HSE06's gap passes into these energies. Stiff modes rule the phonons' mean energy, so the Huang–Rhys factor is a lower bound. The hole is taken from its band's edge, though by this method it first traps itself in this crystal, by 0.50 eV, which would lower the zero-phonon line by as much. In our tests in GaN, this method's emission peaks were 0.15 to 0.9 eV too low.", "Where Sc has a partly filled d or f shell, its levels are less sure, since r²SCAN misplaces such a shell. The spin isn't settled, since with three unpaired electrons the charge of 0 lies only about 0.05 eV higher than with one. That near the conduction-band bottom, and at so high a charge, (−1/−2) and (−2/−3) may not lie in the gap at all, given the error of the correction for the cell's size.", "O₂ is taken as no richer than at 1000 K and 1 bar, and all else is at 0 K. With the Fermi level less than 3.14 eV above the valence-band top its energy is below zero, so it would form until it had pushed the Fermi level back.", "The level (−1/−2) lies inside r²SCAN's own conduction band, and would leave the gap if it moved with that edge to HSE06's. The level (−2/−3) lies inside r²SCAN's own conduction band, and would leave the gap if it moved with that edge to HSE06's. The charges +1, 0 and −2 are stable by 0.11 eV at most, which is within this method's error, so they may not all be stable. Its structure at a charge of −2 and −3 isn't described here, and may differ by bonds that are broken or made. Each charge's spin was chosen at a k-point that splits degenerate levels, and in PBEsol unless another came close there, so a higher one may be the true one. Only its likeliest places were calculated, so a lower one may have been missed. Only the nearest neighbours are listed, so longer bonds may be left out. HSE06 often makes so wide a gap too narrow, by a few tenths of an eV or, in the widest, by over 2 eV, so levels may lie further from one edge or both than is given, and one just inside the true gap may be missed. The edges' error also passes into the formation energies of charged states, and of those with a shallow or localised carrier.", "The remaining notes are on the crystal's structure and ground state.", "The crystal lies 29 meV per atom above another structure of this formula, one built by analogy with a form of Ho₃ScO₆, in space group R-3."]}, "run_times": {"this_property": ["Our DFT code, r²SCAN single point (40 atoms, 3×3×3 k-mesh): 14 s on 4 vCPUs (Intel Xeon).", "Our DFT code, HSE06 single point with band energies (40 atoms, 2×2×2 k-mesh, bands at 1 k-point): 62 s on 16 vCPUs (AMD EPYC).", "Our DFT code, r²SCAN single point with band energies (40 atoms, 32 k-points, bands at 4 k-points): 19 s on 4 vCPUs (Intel Xeon).", "Our DFT code, r²SCAN DFPT Γ-point phonons, permittivity and Born charges with their ground state (40 atoms, 3×3×3 k-mesh, further k-points of its own for the field's response): 97 s on 16 vCPUs (AMD EPYC).", "pydefect, finite-size charge corrections, 25 runs: 2 to 4 s each on 4 vCPUs, summing to 66 s.", "Its runs, timed or not, include those on the perfect crystal, and any on an element, but not those behind its hull of competing phases."]}}